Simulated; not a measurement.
{"material": "amorphous Hf₉₃Al₇ oxide", "nominal_atomic_percent": {"Al": 2.36, "Hf": 31.37, "O": 66.27}, "how_its_cells_were_made": "The learned potential PET-MAD-S 1.6 cooled 6 melts of about 100 atoms (starting temperature 4300 to 4500 K) at 94 to 99 K/ps, with its pressure corrected to DFT's, to 45% of their starting temperature, and then to 300 K in a few ps. VASP, in r²SCAN+rVV10 without spin, then relaxed each glass's atoms and volume at 0 K. Springs kept the hot anions from pairing. So fast a quench leaves more disorder than a real glass has, and the composition may really crystallise or unmix.", "cell": "Number 6 of 6. One cell's values scatter about the glass's.", "atoms_in_the_cell": {"Al": 2, "Hf": 32, "O": 67}, "structure": {"method": "A learned potential's quench, last relaxed in r²SCAN+rVV10 by our DFT code.", "cubic_cell_side_angstrom": 10.833, "positions_angstrom": {"Al": [[8.45, 3.74, 7.92], [9.75, 3.17, 4.08]], "Hf": [[0.47, 0.55, 9.47], [10.14, 6.04, 2.98], [5.88, 8.15, 4.74], [7.04, 4.23, 4.77], [1.06, 2.82, 6.67], [10.39, 9.23, 4.49], [2.26, 6.82, 5.77], [1.8, 10.04, 6.87], [2.76, 3.88, 9.87], [2.7, 9.47, 3.58], [10.19, 0.45, 2.11], [7.21, 6.55, 7.21], [6.02, 10.31, 7.53], [2.93, 1.88, 1.56], [7.92, 8.92, 2.24], [2.1, 4.49, 3.35], [9.2, 9.48, 7.73], [2.8, 6.83, 1.01], [8.17, 5.88, 10.59], [3.12, 9.74, 10.53], [6.25, 8.51, 10.27], [5.82, 2.86, 9.86], [4.01, 4.1, 6.7], [10.74, 5.52, 8.57], [0.17, 8.38, 0.05], [4.2, 1.49, 4.75], [5.78, 0.24, 1.94], [7.94, 0.72, 9.95], [7.63, 0.52, 4.67], [0.14, 3.25, 0.71], [3.75, 7.32, 8.74], [7.77, 3.52, 1.52]], "O": [[0.75, 6.94, 1.41], [8.58, 5.56, 1.75], [4.72, 9.23, 8.88], [9.33, 2.47, 2.45], [9.93, 6.91, 9.99], [7.65, 9.19, 4.42], [7.46, 7.57, 0.72], [1.43, 8.59, 5.04], [9.41, 0.55, 8.64], [4.43, 7.94, 0.03], [0.2, 4.3, 2.49], [6.03, 1.33, 3.6], [0.51, 3.04, 4.79], [0.91, 6.41, 7.17], [6.68, 4.47, 10.78], [0.75, 9.95, 3.05], [0.97, 1.65, 1.96], [6.08, 8.34, 6.71], [2.86, 4.91, 5.24], [7.86, 10.67, 6.62], [9.05, 4.82, 4.29], [10.64, 9.78, 6.41], [3.75, 0.33, 2.99], [10.2, 3.7, 7.57], [7.93, 0.11, 2.53], [3.29, 5.86, 2.6], [9.43, 7.91, 3.28], [3.4, 5.76, 10.11], [6.54, 4.05, 2.91], [9.61, 9.47, 1.13], [9.83, 1.26, 0.17], [7.24, 4.48, 6.85], [1.21, 10.29, 0.27], [6.59, 6.32, 5.09], [5.49, 0.17, 5.75], [8.28, 2.48, 4.98], [1.5, 2.16, 10.21], [0.85, 1.06, 7.44], [5.84, 9.14, 2.7], [2.86, 8.75, 1.72], [10.71, 9.33, 9.07], [2.73, 8.3, 7.28], [3.03, 2.37, 6.2], [0.94, 6.15, 4.21], [6.9, 10.13, 0.46], [7.77, 2.61, 9.03], [2.1, 4.06, 7.89], [8.62, 5.39, 8.58], [4.1, 6.12, 7.17], [6.82, 1.86, 0.68], [0.83, 4.69, 10.1], [6.01, 0.92, 8.98], [2.38, 10.56, 8.81], [2.8, 10.78, 5.33], [7.5, 9.57, 8.95], [2.06, 7.94, 10.0], [2.21, 3.83, 1.19], [3.29, 2.78, 3.34], [3.88, 8.06, 4.57], [6.48, 6.85, 9.09], [8.8, 7.62, 7.02], [4.17, 0.33, 0.59], [5.32, 3.24, 5.43], [4.17, 2.79, 0.16], [4.55, 3.66, 8.6], [9.25, 4.02, 0.03], [9.68, 0.25, 4.19]]}}, "density": {"method": "The volume that VASP's r²SCAN+rVV10 gave after the learned potential's quench.", "known_error": "It was 4% from the measured density (root mean square) in 45 oxide glasses and dense films.", "g_per_cm3": 8.93}, "thermal_conductivity": {"method": "Calculated by the harmonic theory of Allen and Feldman, in r²SCAN+rVV10 without spin, by our plane-wave PAW DFT code. That relaxed the cell's atoms again at its volume, to 0.003 eV/Å, and found its force constants by perturbation theory, at 500 eV and Γ. They were interpolated to 4×4×4 wavevectors, with the long-ranged forces of the Born charges. A mode's diffusivity sums its couplings to the others by the heat flux, and we gave that sum's delta function a Gaussian's standard deviation of 1.1 meV, which is four spacings of the lower half of the modes. The modes have Bose–Einstein statistics, and the structure is frozen at every temperature. Anharmonicity, the long free paths of sound waves, any electrons' heat and a film's interfaces are left out.", "known_error": "It usually reads low, and it failed its check on films. For about 55 bulk oxide glasses at room temperature, it gave a median 0.8 of the measured value, and 0.65 to 1.1 for eight in ten. About a quarter of those were measured as diffusivities, which we multiplied by our own heat capacities. For 19 oxide and nitride films the median was 0.8 too, but that range was 0.5 to 1.6, and it predicted the changes between one laboratory's films no better than assuming none. In–Zn and In–Ga–Zn oxides read 0.45 to 0.75, and no oxide of Hf or Zr could be checked. Other temperatures are nearly unchecked, and the cold values can be much lower still, as Si₃N₄'s was at 100 K.", "cautions": ["Some of these results are doubtful; see the notes after them."], "at_300_k_w_per_m_k": 0.806, "along_x_y_and_z_at_300_k_w_per_m_k": [0.763, 0.798, 0.856], "by_temperature_w_per_m_k": {"100 K": 0.386, "150 K": 0.534, "200 K": 0.652, "250 K": 0.741, "300 K": 0.806, "400 K": 0.889, "500 K": 0.937, "600 K": 0.965}, "notes_on_the_results": {"cautions": ["In this cell, the Bragg reflections are near or over our limit for a glass, so there may be some crystalline order."]}}, "dielectric_response": {"method": "Perturbation theory in r²SCAN+rVV10 by our DFT code, on a shifted 2×2×2 mesh, with the ions' part from the harmonic modes at Γ. One soft mode can dominate that part in a cell.", "known_error": "These weren't themselves checked against measurements. In 356 oxide cells both constants were a median 2% above those of a method in VASP, whose static constant erred by about 25% against measured oxides. That one was 1.6 to 1.8 times too high for five of nine films with much La or Zr, and only 0.4 to 0.6 of the four highest measured constants, those of Nb₂O₅, SrTa₂O₆, LaLuO₃ and a bismuth borate.", "electronic_dielectric_constant": 4.19, "static_dielectric_constant": 18.9, "mean_born_charges_e": {"Al": 2.97, "Hf": 4.94, "O": -2.45}}, "run_times": ["r²SCAN+rVV10 relaxation, perturbation theory with a field and Allen–Feldman sums in our DFT code (101 atoms): 885 s on 16 vCPUs (AMD EPYC)."]}